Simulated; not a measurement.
{"formula": "Na2O2", "space_group": "P-62m", "property": "Seebeck coefficient against doping and temperature", "of": {"carriers": "electrons"}, "method": {"name": "Boltzmann equation at a constant relaxation time, on HSE06's bands with spin–orbit coupling, as our own script fitted them to its levels and r²SCAN's", "program": "The DFT code and BoltzTraP2 26.3.1", "known_error": "In our only tests with gaps over 1 eV in r²SCAN, on three oxides and TiCoSb, whose gaps reach 2.2 eV, it fell short of all 14 measured coefficients, typically by a third."}, "notes": ["BoltzTraP2 interpolated the bands from 69 k-points that symmetry leaves distinct, and misses further points near the edges by about 4 meV.", "Each mass is that of one parabolic band with as many electrons and the same conductivity or Seebeck coefficient.", "The values without an axis are for grains of all orientations side by side.", "While one sign of carrier conducts, the coefficient depends on how the relaxation time changes with energy, and not on its length. The second set of values has scattering in proportion to the density of states, which in doped crystals missed measurements by more, nearly always falling short, and sometimes had the wrong sign.", "The highest power factor is sought among the dopings of 10¹⁷ to 10²¹ per cm³ that give the coefficient the carriers' own sign, and leave the Fermi level within 0.5 eV of the gap.", "Doping only moves the Fermi level in the static crystal's bands, which is crude at 10²¹ per cm³. Phonon drag and polarons are left out, and whether the crystal can be so doped or so heated isn't calculated.", "The remaining notes are on the crystal's structure and ground state.", "The gap in r²SCAN is typically 20 to 30% too narrow, by our tests."], "structure": {"cell": {"a": 6.156, "c": 4.435}, "sites": [["Na", "3f", 0.2999, 0, 0], ["Na", "3g", 0.6343, 0, 0.5], ["O", "2e", 0, 0, 0.3289], ["O", "4h", "1/3", "2/3", 0.1732]], "relaxed_in": "r²SCAN", "starting_structure": "a measured one from the Crystallography Open Database"}, "values": {"net_doping_per_cm3": [1e+18, 1e+19, 1e+20, 1e+21], "seebeck_coefficient_microvolt_per_K": {"300 K": [-461, -267, -102, -27], "600 K": [-554, -357, -173, -54], "900 K": [-610, -412, -222, -81]}, "seebeck_coefficient_with_scattering_by_density_of_states_microvolt_per_K": {"300 K": [-410, -220, -69, -10], "600 K": [-502, -306, -127, -20], "900 K": [-554, -357, -169, -33]}, "seebeck_coefficient_by_axis_microvolt_per_K": {"a": {"300 K": [-460, -265, -100, -23], "600 K": [-550, -353, -168, -45], "900 K": [-603, -405, -214, -65]}, "c": {"300 K": [-463, -268, -104, -29], "600 K": [-557, -360, -176, -60], "900 K": [-615, -417, -228, -90]}}, "conductivity_over_relaxation_time_1e18_per_ohm_m_s": {"300 K": [0.04, 0.39, 3.8, 33], "600 K": [0.038, 0.38, 3.7, 32], "900 K": [0.037, 0.37, 3.6, 32]}, "conductivity_over_relaxation_time_by_axis_1e18_per_ohm_m_s": {"a": {"300 K": [0.025, 0.25, 2.4, 18], "600 K": [0.024, 0.24, 2.3, 18], "900 K": [0.023, 0.23, 2.2, 17]}, "c": {"300 K": [0.068, 0.68, 6.7, 61], "600 K": [0.067, 0.67, 6.6, 61], "900 K": [0.065, 0.65, 6.5, 61]}}, "fermi_level_above_the_conduction_band_bottom_eV": {"300 K": [-0.07, -0.01, 0.09, 0.41], "600 K": [-0.2, -0.08, 0.07, 0.4], "900 K": [-0.35, -0.17, 0.03, 0.38]}, "conductivity_mass_in_electron_masses": {"300 K": [0.71, 0.71, 0.73, 0.86], "600 K": [0.74, 0.74, 0.75, 0.87], "900 K": [0.77, 0.77, 0.78, 0.89]}, "seebeck_mass_in_electron_masses": {"300 K": [0.78, 0.78, 0.8, 0.9], "600 K": [0.8, 0.8, 0.81, 0.92], "900 K": [0.82, 0.82, 0.83, 0.94]}, "highest_power_factor_over_relaxation_time_1e10_W_per_m_K2_s": {"300 K": 4.1, "600 K": 12, "900 K": 22}, "doping_at_that_power_factor_per_cm3": {"300 K": 6e+19, "600 K": 2e+20, "900 K": 4e+20}, "seebeck_coefficient_at_that_power_factor_microvolt_per_K": {"300 K": -130, "600 K": -131, "900 K": -126}, "gap_of_these_bands_eV": 3.94}, "ground_state": {"method": "r²SCAN", "program": "dft", "energy_above_hull_meV_per_atom": 0, "magnetic_order": "none"}, "notes_on_the_results": {"notes": ["The bands are r²SCAN's, corrected by a fit to HSE06's own levels at 41 k-points. Near the edges the fit misses a point that is left out of it by about 1 meV, on average.", "The bands have a gap of 3.94 eV, against a gap of 2.48 eV in r²SCAN with spin–orbit coupling.", "Within 0.3 eV of their bottom, the conduction bands have minima at A (one valley). Valleys with a barrier of under 15 meV between them count as one."]}, "run_times": {"this_property": ["r²SCAN+SOC single point with band energies, 2 runs (12 atoms, 80 k-points): 11 s (bands at 35 k-points) and 15 s (bands at 72 k-points) on 16 vCPUs (AMD EPYC).", "r²SCAN+SOC single point with band energies, 2 runs (12 atoms, 80 k-points): 11 s (bands at 10 k-points) and 14 s (bands at 9 k-points) on 4 vCPUs (AMD EPYC).", "Gaussian-process model of a hybrid's correction to the bands, 3 runs: 1 to 2 s each on 4 vCPUs (Intel Xeon), summing to 5 s.", "HSE06+SOC single point with band energies, 2 runs (12 atoms, 36 k-points, light settings): 91 s (bands at 14 k-points) and 1.8 min (bands at 18 k-points) on 16 vCPUs (AMD EPYC).", "BoltzTraP2, band interpolation and Boltzmann transport (12 atoms, 18 bands, 69 irreducible k-points): 9 s on 4 vCPUs (Intel Xeon).", "BoltzTraP2, band interpolation and search for valleys (12 atoms, 18 bands, 69 irreducible k-points): 3 s on 4 vCPUs (Intel Xeon).", "Together these used 63 vCPU-minutes."]}}